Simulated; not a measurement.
{"formula": "RbNaTl4", "space_group": "P6/mmm", "property": "relaxed structure and formation energy", "method": {"name": "r²SCAN", "program": "our DFT code", "known_error": "On alloys and other crystals with few anions or none in our tests, it missed measured formation enthalpies by 0.05 eV per atom and volumes by 1.5% on average. Its competing phases and elements may have used any of our builds. Put on one zero, their energies agreed within 0.13 meV per atom in nine of ten, but about one magnetic run in fifty ended in another state."}, "notes": ["A learned potential took the relaxation's first steps, and DFT finished it. No distortion of lower symmetry was looked for, except any that an order of spins or orbitals brings, so the crystal may be unstable against one.", "The values with spin–orbit coupling rest on a further run, with no atom moved. All the others leave it out. In our tests on six compounds, our DFT code and VASP differed by 0.01 eV per atom on average in the coupling's effect on the formation energy.", "The hull is built from a list of measured and predicted phases of these elements, in the same method. Most of those were relaxed by a learned potential and then loosely by DFT, which in a few left the potential's cell as it was.", "Without spin–orbit coupling, which lowers free atoms of Tl, Pb, Bi and Po, the cohesive energy is too high.", "The states at the Fermi level are averaged over about 0.1 eV.", "The formation energy is relative to bcc Rb, bcc Na and hcp Tl.", "Our list of phases has no other structure of this formula, so none was compared."], "structure": {"cell": {"a": 5.258, "c": 8.615}, "sites": [["Rb", "1a", 0, 0, 0], ["Na", "1b", 0, 0, 0.5], ["Tl", "4h", "1/3", "2/3", 0.3059]], "relaxed_in": "r²SCAN", "before_relaxation": {"source": "a calculated one from the Alexandria database", "space_group": "P6/mmm", "cell": {"a": 5.42, "c": 8.527}, "sites": [["Rb", "1a", 0, 0, 0], ["Na", "1b", 0, 0, 0.5], ["Tl", "4h", "1/3", "2/3", 0.308]]}}, "values": {"formation_energy_eV_per_atom": -0.14, "energy_above_hull_meV_per_atom": 9, "cohesive_energy_eV_per_atom": 1.83, "band_gap_eV": 0.0, "states_at_fermi_level_per_eV_per_atom": 0.47, "unenhanced_sommerfeld_coefficient_mJ_per_K2_per_mol_of_atoms": 1.11, "density_g_per_cm3": 7.45, "volume_Å3_per_atom": 34.38, "magnetic_order": "none", "formation_energy_with_spin_orbit_eV_per_atom": -0.185, "band_gap_with_spin_orbit_eV": 0.0, "states_at_fermi_level_with_spin_orbit_per_eV_per_atom": 0.37, "dimensions_of_bonding": 3, "is_polar": false, "nearest_neighbours_Å": {"Tl–Tl": 3.04, "Na–Tl": 3.47, "Rb–Tl": 4.02}, "neighbours": {"Rb": "12 Tl at 4.02 Å and 2 Na at 4.31 Å", "Na": "12 Tl at 3.47 Å and 2 Rb at 4.31 Å", "Tl": "4 Tl (3 at 3.04 and 1 at 3.34 Å), 3 Na at 3.47 Å and 3 Rb at 4.02 Å"}, "lowest_mixture_of_other_formulas": [{"formula": "RbTl3", "space_group": "Cmcm", "share_of_atoms": 0.359, "formation_energy_eV_per_atom": -0.129, "structure_is_from": "OQMD"}, {"formula": "NaTl2", "space_group": "I4/mmm", "share_of_atoms": 0.346, "formation_energy_eV_per_atom": -0.132, "structure_is_from": "OQMD"}, {"formula": "Rb6Na4Tl13", "space_group": "Im-3", "share_of_atoms": 0.295, "formation_energy_eV_per_atom": -0.192, "structure_is_from": "the Materials Project"}], "energy_above_that_mixture_meV_per_atom": 9}, "notes_on_the_results": {"notes": ["The relaxed crystal is itself among the listed phases, one from Alexandria.", "No moments survive from a start with parallel spins."]}, "run_times": {"relaxation_and_ground_state": ["The learned potential PET-MAD, first guess at the structure, which DFT may not use (6 atoms): 15 s on 4 vCPUs (AMD EPYC).", "Our DFT code, r²SCAN single point, 4 runs (6 atoms): from 6 s (196 k-points, light settings) to 11 s (600 k-points) on 4 vCPUs (Intel Xeon), summing to 36 s.", "Our DFT code, r²SCAN relaxation (6 atoms, 245 k-points, 4 steps): 10 s on 4 vCPUs (Intel Xeon).", "Our DFT code, r²SCAN relaxation (6 atoms, 600 k-points, 5 steps): 14 s on 16 vCPUs (Intel Xeon).", "Our DFT code, r²SCAN single point with band energies (6 atoms, 320 k-points, bands at 125 k-points): 11 s on 4 vCPUs (Intel Xeon).", "Our DFT code, r²SCAN single point with density of states (6 atoms, 144 k-points, 1,152-point k-mesh for the density of states): 13 s on 4 vCPUs (Intel Xeon).", "Our DFT code, r²SCAN+SOC single point with density of states (6 atoms, 144 k-points, 1,152-point k-mesh for the density of states): 29 s on 16 vCPUs (Intel Xeon).", "Together these used 17 vCPU-minutes."]}}